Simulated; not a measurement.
{"material": "amorphous Ge₂₇Sb₂₅S₂₄Se₂₄", "nominal_atomic_percent": {"Ge": 27.0, "S": 24.0, "Sb": 25.0, "Se": 24.0}, "how_its_cells_were_made": "A learned potential (a NEP) cooled 6 melts of about 100 atoms (starting temperature 1200 K) at 0.7 K/ps, under 0.3 GPa, and another, PET-MAD, annealed them. VASP, in r²SCAN+rVV10 without spin, then relaxed each glass's atoms and volume at 0 K. The melts were cooled under a load, which was chosen to bring six trial glasses near their measured densities. So fast a quench leaves more disorder than a real glass has, and the composition may really crystallise or unmix.", "cell": "Number 2 of 6. One cell's values scatter about the glass's.", "atoms_in_the_cell": {"Ge": 28, "S": 25, "Sb": 26, "Se": 25}, "structure": {"method": "A learned potential's quench, last relaxed in r²SCAN+rVV10 by our DFT code.", "cubic_cell_side_angstrom": 14.337, "positions_angstrom": {"Ge": [[12.87, 3.62, 7.33], [0.14, 11.79, 12.27], [13.9, 1.35, 7.45], [13.78, 9.0, 0.02], [6.97, 1.92, 5.65], [7.68, 7.09, 10.79], [7.86, 12.83, 5.58], [0.41, 1.63, 3.69], [3.52, 12.35, 14.17], [1.64, 6.23, 11.32], [10.3, 9.37, 3.97], [10.87, 3.88, 11.26], [6.64, 7.43, 0.48], [11.21, 6.15, 3.99], [1.68, 6.16, 13.84], [0.2, 13.77, 1.15], [12.14, 3.73, 0.39], [14.13, 11.98, 6.34], [9.06, 2.99, 13.92], [12.04, 11.19, 12.07], [13.23, 1.04, 9.9], [3.4, 8.38, 6.2], [4.95, 5.72, 9.06], [6.18, 13.29, 7.44], [2.63, 13.71, 4.09], [5.58, 2.15, 8.49], [13.42, 12.01, 8.83], [7.87, 11.83, 3.2]], "S": [[11.01, 3.4, 5.97], [8.64, 8.21, 14.04], [7.05, 2.94, 0.55], [0.94, 12.69, 2.92], [2.14, 4.21, 0.53], [1.29, 13.42, 13.45], [0.86, 12.4, 10.24], [8.58, 0.58, 4.84], [7.49, 3.09, 7.41], [9.74, 12.06, 6.56], [0.02, 1.61, 1.27], [12.66, 3.35, 12.51], [9.11, 2.47, 11.78], [12.57, 12.83, 0.79], [3.9, 4.74, 7.33], [14.24, 3.9, 4.13], [1.88, 4.11, 10.56], [6.12, 3.24, 4.05], [7.59, 13.33, 1.54], [2.11, 8.27, 8.04], [6.96, 10.38, 8.87], [11.76, 13.54, 9.42], [14.14, 9.74, 2.06], [3.12, 7.49, 0.64], [1.0, 9.79, 12.91]], "Sb": [[11.89, 3.55, 3.67], [5.56, 0.28, 2.3], [0.78, 7.67, 3.1], [5.6, 0.17, 11.86], [11.94, 0.11, 13.37], [13.27, 7.13, 5.33], [5.69, 6.41, 12.46], [5.28, 9.3, 12.74], [13.57, 6.2, 8.21], [4.66, 11.34, 8.42], [8.19, 8.68, 5.5], [3.53, 7.77, 10.11], [8.11, 3.76, 2.7], [2.2, 13.3, 6.77], [3.7, 3.24, 11.91], [8.88, 5.93, 5.29], [4.88, 6.16, 5.55], [12.12, 9.65, 5.91], [10.47, 14.31, 7.33], [7.69, 9.78, 11.11], [4.04, 5.38, 1.62], [10.64, 6.29, 8.21], [7.51, 10.36, 0.08], [10.35, 6.52, 11.06], [12.73, 14.22, 5.57], [9.96, 9.05, 7.78]], "Se": [[4.85, 10.31, 6.09], [7.5, 6.25, 2.9], [5.03, 0.61, 6.12], [11.59, 9.49, 13.62], [13.76, 6.61, 0.19], [12.32, 10.16, 9.95], [2.94, 5.39, 3.99], [2.12, 9.41, 4.48], [9.98, 5.06, 0.12], [3.4, 0.99, 10.75], [4.18, 0.44, 0.06], [10.87, 7.77, 2.3], [11.36, 2.68, 9.2], [13.76, 6.82, 10.91], [10.54, 1.5, 0.8], [5.86, 3.94, 10.45], [10.22, 12.7, 12.48], [7.07, 0.11, 9.38], [4.66, 12.14, 11.89], [4.48, 12.48, 3.21], [1.91, 1.51, 7.2], [7.02, 6.71, 8.45], [2.92, 1.64, 3.5], [6.64, 9.86, 2.51], [10.17, 11.43, 2.77]]}}, "density": {"method": "The volume that VASP's r²SCAN+rVV10 gave after the learned potential's quench.", "known_error": "It was about 4% under the measured density in 32 chalcogenide glasses and films.", "g_per_cm3": 4.49}, "thermal_conductivity": {"method": "Calculated by the harmonic theory of Allen and Feldman, in r²SCAN+rVV10 without spin, by our plane-wave PAW DFT code. That relaxed the cell's atoms again at its volume, to 0.003 eV/Å, and found its force constants by perturbation theory, at 300 eV and Γ. They were interpolated to 4×4×4 wavevectors, with the long-ranged forces of the Born charges. A mode's diffusivity sums its couplings to the others by the heat flux, and we gave that sum's delta function a Gaussian's standard deviation of 0.42 meV, which is four spacings of the lower half of the modes. The modes have Bose–Einstein statistics, and the structure is frozen at every temperature. Anharmonicity, the long free paths of sound waves, any electrons' heat and a film's interfaces are left out.", "known_error": "It usually reads low, and it failed its check on changes. For about 35 chalcogenide glasses and films at room temperature, it gave a median of about 0.75 of the measured value, and 0.6 to 1.15 for eight in ten. Most bulk selenides read about 0.7, as did Ge₂Sb₂Te₅, the best-measured film, while one laboratory's films and two Te-rich glasses mostly read high. It followed the changes among bulk Ge–Ga–Se glasses, but among like tellurides it did worse than assuming none. Other temperatures are unchecked, and many such glasses soften or crystallise below 600 K.", "at_300_k_w_per_m_k": 0.162, "along_x_y_and_z_at_300_k_w_per_m_k": [0.13, 0.158, 0.199], "by_temperature_w_per_m_k": {"100 K": 0.146, "150 K": 0.155, "200 K": 0.159, "250 K": 0.161, "300 K": 0.162, "400 K": 0.164, "500 K": 0.164, "600 K": 0.164}}, "dielectric_response": {"method": "Perturbation theory in r²SCAN+rVV10 by our DFT code, on one shifted k-point, with the ions' part from the harmonic modes at Γ. One soft mode can dominate that part in a cell.", "known_error": "These weren't checked against measurements, and defect levels in a quenched cell's gap can inflate them. In 99 chalcogenide cells the electronic constant was a median 6% above that of a method in VASP, and the static one 9%. In this cell, the program warned that the k-points may be too few for this response.", "electronic_dielectric_constant": 11.1, "static_dielectric_constant": 19.5, "mean_born_charges_e": {"Ge": 2.13, "S": -2.06, "Sb": 1.44, "Se": -1.82}}, "run_times": ["r²SCAN+rVV10 relaxation, perturbation theory with a field and Allen–Feldman sums in our DFT code (104 atoms): 1,011 s on 16 vCPUs (AMD EPYC)."]}